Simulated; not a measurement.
{"series": "Core levels after adsorption of compounds of B on bare TiN(100)", "what_changes": "the ligands", "about": "These values are gathered from the members' own records, and the series may have further members that aren't given here. A pair of members is compared in the methods that have both. The methods disagree on it if two put it in opposite orders, each by more than any stated margin, and it's otherwise too close to tell if one is within that margin. Signs are counted likewise. A percentage is null where the mean size is within the margin. Agreement between methods doesn't show that they're right.", "quantities": [{"quantity": "B 1s binding energy from the Fermi level, in eV", "methods_and_checks": ["Plane-wave PAW DFT in VASP 6.6.1, as the difference of total energies with and without a core hole, corrected on a surface for the hole's periodic images. Each functional takes the same structure, which r²SCAN+rVV10 in our DFT code relaxed, mostly from a learned potential's proposal. Each element's binding energies are tied to one measured line, so the functionals' agreement on their size shows little, and it's their changes between members that test them. The runs have a frozen core, and on our test molecules r²SCAN's 2p shifts of Al, Si, P and S were on average 6 to 7% larger than all-electron PySCF's, by up to 0.6 eV, and some metals' were off by as large a share or more. A small shift whose initial- and final-state parts nearly cancel can be off by a larger one. A member with unlike atoms of an element gives the sort that its note names. Unless the quantity names an element, that atom can be of another element from one member to the next, as the one that binds comes first. Outside metals each face has its own zero, its vacuum level, so a change of binding energy between faces includes that of their potentials, and spectra wouldn't show it as it stands. Members can differ in their site and coverage, and their own records have the known errors."], "members": [{"member": "BH3", "note": "1s of B in BH3, bonded to 3 H, and to N and 2 Ti of the surface; its sort is unchecked against measurements", "r²SCAN": 190.03, "RPBE": 190.28, "PBEsol": 190.12}, {"member": "BF3", "note": "1s of B in BF3, bonded to 3 F, and to N of the surface; its sort is unchecked against measurements", "r²SCAN": 194.37, "RPBE": 194.38, "PBEsol": 194.19}, {"member": "BCl3", "note": "1s of B in BCl3, bonded to 3 Cl, and to N of the surface; its sort is unchecked against measurements", "r²SCAN": 192.93, "RPBE": 193.01, "PBEsol": 192.91}, {"member": "BMe3", "note": "1s of B in BMe3, bonded to 3 C, and to N of the surface; its own record has a doubt; its sort is unchecked against measurements. With a hole in every cell the work function is under 2 eV, so the species probably draws too many electrons.", "r²SCAN": 190.12, "RPBE": 190.35, "PBEsol": 190.23}], "agreement": {"margin": 0.1, "all methods": {"on_each_member's_sign": {"agree": 4, "disagree": 0}, "on_each_pair's_order": {"agree": 5, "disagree": 0, "too_close_to_tell": 1}}, "RPBE against r²SCAN": {"on_each_member's_sign": {"agree": 4, "disagree": 0}, "on_each_pair's_order": {"agree": 5, "disagree": 0, "too_close_to_tell": 1}, "mean_difference": 0.142, "mean_absolute_difference_as_percent_of_the_mean_size": 0.1, "mean_absolute_difference_in_changes_between_members_as_percent_of_their_mean_size": 5.5}, "PBEsol against r²SCAN": {"on_each_member's_sign": {"agree": 4, "disagree": 0}, "on_each_pair's_order": {"agree": 5, "disagree": 0, "too_close_to_tell": 1}, "mean_difference": 0.0, "mean_absolute_difference_as_percent_of_the_mean_size": 0.1, "mean_absolute_difference_in_changes_between_members_as_percent_of_their_mean_size": 6.2}}}, {"quantity": "shift of the named atom's line from the free molecule's, in eV", "methods_and_checks": ["Plane-wave PAW DFT in VASP 6.6.1, as the difference of total energies with and without a core hole, corrected on a surface for the hole's periodic images. Each functional takes the same structure, which r²SCAN+rVV10 in our DFT code relaxed, mostly from a learned potential's proposal. Each element's binding energies are tied to one measured line, so the functionals' agreement on their size shows little, and it's their changes between members that test them. The runs have a frozen core, and on our test molecules r²SCAN's 2p shifts of Al, Si, P and S were on average 6 to 7% larger than all-electron PySCF's, by up to 0.6 eV, and some metals' were off by as large a share or more. A small shift whose initial- and final-state parts nearly cancel can be off by a larger one. A member with unlike atoms of an element gives the sort that its note names. Unless the quantity names an element, that atom can be of another element from one member to the next, as the one that binds comes first. Outside metals each face has its own zero, its vacuum level, so a change of binding energy between faces includes that of their potentials, and spectra wouldn't show it as it stands. Members can differ in their site and coverage, and their own records have the known errors."], "members": [{"member": "BH3", "note": "1s of B in BH3, bonded to 3 H, and to N and 2 Ti of the surface; counted from free BH3's B bonded to 3 H; its sort is unchecked against measurements", "r²SCAN": -5.1, "RPBE": -5.32, "PBEsol": -5.17}, {"member": "BF3", "note": "1s of B in BF3, bonded to 3 F, and to N of the surface; counted from free BF3's B bonded to 3 F; its sort is unchecked against measurements", "r²SCAN": -5.83, "RPBE": -5.77, "PBEsol": -5.65}, {"member": "BCl3", "note": "1s of B in BCl3, bonded to 3 Cl, and to N of the surface; counted from free BCl3's B bonded to 3 Cl; its sort is unchecked against measurements", "r²SCAN": -4.34, "RPBE": -4.34, "PBEsol": -4.16}, {"member": "BMe3", "note": "1s of B in BMe3, bonded to 3 C, and to N of the surface; counted from free BMe3's B bonded to 3 C; its own record has a doubt; its sort is unchecked against measurements. With a hole in every cell the work function is under 2 eV, so the species probably draws too many electrons.", "r²SCAN": -3.09, "RPBE": -3.19, "PBEsol": -3.03}], "agreement": {"margin": 0.1, "all methods": {"on_each_member's_sign": {"agree": 4, "disagree": 0}, "on_each_pair's_order": {"agree": 6, "disagree": 0}}, "RPBE against r²SCAN": {"on_each_member's_sign": {"agree": 4, "disagree": 0}, "on_each_pair's_order": {"agree": 6, "disagree": 0}, "mean_difference": -0.065, "mean_absolute_difference_as_percent_of_the_mean_size": 2.1, "mean_absolute_difference_in_changes_between_members_as_percent_of_their_mean_size": 10.5}, "PBEsol against r²SCAN": {"on_each_member's_sign": {"agree": 4, "disagree": 0}, "on_each_pair's_order": {"agree": 6, "disagree": 0}, "mean_difference": 0.0875, "mean_absolute_difference_as_percent_of_the_mean_size": 2.7, "mean_absolute_difference_in_changes_between_members_as_percent_of_their_mean_size": 9.7}}}, {"quantity": "shift from the substrate's own line, of a surface atom that the species has changed, in eV", "methods_and_checks": ["Plane-wave PAW DFT in VASP 6.6.1, as the difference of total energies with and without a core hole, corrected on a surface for the hole's periodic images. Each functional takes the same structure, which r²SCAN+rVV10 in our DFT code relaxed, mostly from a learned potential's proposal. Each element's binding energies are tied to one measured line, so the functionals' agreement on their size shows little, and it's their changes between members that test them. The runs have a frozen core, and on our test molecules r²SCAN's 2p shifts of Al, Si, P and S were on average 6 to 7% larger than all-electron PySCF's, by up to 0.6 eV, and some metals' were off by as large a share or more. A small shift whose initial- and final-state parts nearly cancel can be off by a larger one. A member with unlike atoms of an element gives the sort that its note names. Unless the quantity names an element, that atom can be of another element from one member to the next, as the one that binds comes first. Outside metals each face has its own zero, its vacuum level, so a change of binding energy between faces includes that of their potentials, and spectra wouldn't show it as it stands. Members can differ in their site and coverage, and their own records have the known errors."], "members": [{"member": "BH3", "note": "2p3/2 of surface Ti bonded to H and 5 N, and to B of the species; its sort is unchecked against measurements", "r²SCAN": 0.1, "RPBE": 0.07, "PBEsol": 0.06}, {"member": "BF3", "note": "2p3/2 of surface Ti bonded to 5 N, and to F of the species; its sort is unchecked against measurements", "r²SCAN": 0.14, "RPBE": 0.11, "PBEsol": 0.11}, {"member": "BCl3", "note": "2p3/2 of surface Ti bonded to 5 N, and to Cl of the species; its sort is unchecked against measurements", "r²SCAN": 0.05, "RPBE": 0.03, "PBEsol": 0.03}, {"member": "BMe3", "note": "2p3/2 of surface Ti bonded to 5 N, and to C of the species; its sort is unchecked against measurements", "r²SCAN": 0.06, "RPBE": 0.04, "PBEsol": 0.04}], "agreement": {"margin": 0.1, "all methods": {"on_each_member's_sign": {"agree": 1, "disagree": 0, "too_close_to_tell": 3}, "on_each_pair's_order": {"agree": 0, "disagree": 0, "too_close_to_tell": 6}}, "RPBE against r²SCAN": {"on_each_member's_sign": {"agree": 1, "disagree": 0, "too_close_to_tell": 3}, "on_each_pair's_order": {"agree": 0, "disagree": 0, "too_close_to_tell": 6}, "mean_difference": -0.025, "mean_absolute_difference_as_percent_of_the_mean_size": null, "mean_absolute_difference_in_changes_between_members_as_percent_of_their_mean_size": null}, "PBEsol against r²SCAN": {"on_each_member's_sign": {"agree": 1, "disagree": 0, "too_close_to_tell": 3}, "on_each_pair's_order": {"agree": 0, "disagree": 0, "too_close_to_tell": 6}, "mean_difference": -0.0275, "mean_absolute_difference_as_percent_of_the_mean_size": null, "mean_absolute_difference_in_changes_between_members_as_percent_of_their_mean_size": null}}}]}